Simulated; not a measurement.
{"formula": "BaMgCoF6", "space_group": "C2/c", "property": "surface energy and band edges", "of": {"face": "(1 1 0)", "termination": "Co (out of MgCo), with half a plane of F at 0.22 Å, half a plane of F at 1.36 Å, Mg (out of MgCo) at 1.55 Å and Ba2F4 at 3.09 Å beneath it as cut"}, "method": {"name": "r²SCAN+U (U = 2.3 eV on Co) on a slab", "program": "dft"}, "notes": ["The cut isn't flat, but goes round some atoms.", "The cut breaks 6.7 Ba–F (2.61 Å) and 6.7 Co–F (2.05 Å) bonds per nm², for the two new faces together.", "In the slab, the orbitals that have a U started from the crystal's own filling. The free atoms were slightly shaken. The outer ions' other fillings weren't searched, and one may lie lower.", "The slab is bare and stoichiometric. A learned potential (PET-OMat) chose its cut and starting positions, from which r²SCAN+U relaxed it.", "The remaining notes are on the crystal's structure and ground state.", "The crystal's structure is within 0.1 Å of space group P-31c.", "In our tests on five chlorides and bromides, the gap in r²SCAN with a U was up to 1.5 eV too narrow. We have tested no fluoride, whose gap may be several eV too narrow.", "r²SCAN+U can choose the wrong magnetic order, or give one to a crystal that really has none.", "With a U, an order of the d orbitals can distort a crystal far more than it really does."], "caution": "Some of these results are doubtful; see the notes after them.", "values": {"surface_energy_J_per_m2": null, "ionisation_energy_eV": null, "electron_affinity_eV": null}, "structure": {"cell": {"a": 5.33, "b": 9.277, "c": 11.127, "beta": 90.07}, "sites": [["Ba", "4a", 0, 0, 0], ["Mg", "4e", 0, 0.3344, 0.25], ["Co", "4e", 0, 0.667, 0.25], ["F", "8f", 0.1167, 0.4964, 0.3524], ["F", "8f", 0.1815, 0.1906, 0.3508], ["F", "8f", 0.1936, 0.1864, 0.8503]], "relaxed_in": "r²SCAN+U (U = 2.3 eV on Co)", "starting_structure": "a calculated one from the Alexandria database", "slab": {"atoms": 54, "thickness_A": 13.9, "surface_cell": {"a": 5.33, "b": 11.13, "gamma": 89.9}}}, "ground_state": {"method": "r²SCAN+U", "program": "dft", "energy_above_hull_meV_per_atom": 30, "magnetic_order": "ferromagnetic", "kind_of_order_is_decided_in_this_method": false}, "notes_on_the_results": {"notes": ["More than 3.5 Å below the face, neighbouring atoms move 0.6 Å against each other as the slab relaxes, so it may no longer be a piece of this crystal. So its figures are unreliable, and none is given as a value.", "The remaining notes are on the crystal's structure and ground state.", "The crystal's relaxation began in space group P-31c with 18 atoms in the primitive cell, and didn't keep that symmetry.", "The magnetic order is undecided, since the lowest states are too close to rank with confidence."], "on_the_method": {"known_error": "None applies, since it gives no value."}}, "run_times": {"this_property": ["The learned potential PET-OMat, first guess at the structure, which DFT may not use (18 atoms): 12 s on 4 vCPUs (AMD EPYC).", "The learned potential PET-OMat, screening and relaxations of candidate slabs, 4 runs: from 57 s (at most 96 atoms, 1 face) to 7.2 min (at most 200 atoms, 3 faces) on 16 vCPUs, summing to 14 min.", "r²SCAN+U relaxation in a fixed cell, 11 runs (spin-polarised): from 32 s (18 atoms, 48 k-points, 5 steps) to 16 min (54 atoms, 8 k-points, cell with vacuum, 18 steps) on 16 vCPUs (AMD EPYC), summing to 72 min.", "r²SCAN+U single point, 14 runs (spin-polarised): from 12 s (18 atoms, 56 k-points) to 12 min (90 atoms, 8 k-points, cell with vacuum) on 16 vCPUs, summing to 36 min.", "r²SCAN+U single point, 2 runs (18 atoms, 48 k-points, spin-polarised): 33 to 46 s each on 4 vCPUs (AMD EPYC).", "r²SCAN+U single point with band energies, 3 runs (90 atoms, 8 k-points, bands at 22 k-points, spin-polarised, cell with vacuum): 5.9 to 7.6 min each on 16 vCPUs (AMD EPYC), summing to 21 min.", "r²SCAN+U single point with band energies, 2 runs (18 atoms, bands at 1 k-point, spin-polarised): 17 s (24 k-points) and 18 s (30 k-points) on 4 vCPUs (AMD EPYC).", "HSE06 single point (18 atoms, 24 k-points, spin-polarised): 41 s on 16 vCPUs (AMD EPYC).", "HSE06 single point, 3 runs (54 atoms, 3 k-points, spin-polarised, cell with vacuum): 74 min to 1.8 h each on 16 vCPUs (AMD EPYC), summing to 4.5 h.", "Together these used 111 vCPU-hours.", "These runs were for 5 cuts of its faces together."]}}